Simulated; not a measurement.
{"formula": "ZrO2", "space_group": "P4_2/nmc", "property": "point defect", "of": {"defect": "Cl on O's site"}, "method": {"name": "HSE06 supercell at one k-point, with the atoms relaxed from where r²SCAN left them after a search in PBEsol, and corrected for its size, with r²SCAN's changes of energy in a larger supercell of 144 atoms", "program": "VASP 6.6.1, with our DFT code for the band gap and the permittivities, and pydefect 0.10.1 for the correction", "known_error": "Twenty donors' levels were 0.13 eV from measured ones on average, but the eight deeper than 0.1 eV were 0.3 off and the worst 1.2; those tests had no larger supercell and no relaxation in the hybrid."}, "notes": ["Charges from +1 to −1 were calculated, in a supercell of 60 atoms whose images lie 9.6 Å apart. There, at one mean-value k-point, away from Γ, VASP relaxed eight defect structures with PBEsol, and then, with r²SCAN, the best at each charge that the defect held. A relaxation stops, often at its first step in the second functional, once it is predicted to gain under 4 meV more in the first or 8 meV in the second, and that gain is counted. One that runs out of steps may have up to 50 meV left. The size correction (after Kumagai and Oba) uses a static permittivity of 18 to 75 by axis.", "Only the nearest neighbours are listed, so longer bonds may be left out.", "The remaining notes are on the crystal's structure and ground state.", "The gap in r²SCAN is typically 20 to 30% too narrow, by our tests."], "caution": "Some of these results are doubtful; see the notes after them.", "values": {"host_band_gap_eV": 5.72, "stable_charges": [1, 0], "further_charges_may_be_stable": true, "transition_levels": [{"charges": "+1/0", "above_valence_band_eV": 5.35, "below_conduction_band_eV": 0.36}], "capture_of_a_carrier": {"charge_before": 0, "captures": "hole", "zero_phonon_line_eV": 5.35, "relaxation_energy_eV": 1.05, "mean_phonon_energy_meV": 62, "huang_rhys_factor": 16.9, "classical_barrier_to_nonradiative_capture_eV": 4.43, "emission_peak_if_radiative_eV": 4.31, "emission_width_at_300_K_eV": 0.66}}, "structure": {"origin_choice": 2, "cell": {"a": 3.601, "c": 5.228}, "sites": [["Zr", "2a", 0.75, 0.25, 0.75], ["O", "4d", 0.25, 0.25, 0.0532]], "relaxed_in": "r²SCAN", "starting_structure": "a calculated one from the Materials Project"}, "ground_state": {"method": "r²SCAN", "program": "our DFT code", "energy_above_hull_meV_per_atom": 27, "magnetic_order": "none"}, "notes_on_the_results": {"notes": ["VASP then relaxed the perfect cell and two of the defect's structures in HSE06, on the same lattice. The perfect cell's atoms hardly moved. The valence-band top is the perfect cell's highest level, moved by r²SCAN's step from its k-point to the true top. The gap of 5.72 eV is HSE06's by our DFT code on r²SCAN's structure, plus the 0.01 eV by which relaxing widened it at the cell's k-point.", "With r²SCAN, VASP also relaxed the states that are stable or nearly so in a larger supercell, of 144 atoms whose images lie 12.7 Å apart, and corrected them likewise. That changed their energies by −0.11 eV at +1 and −0.07 eV at 0. HSE06 wasn't run in that cell, and its energies at those charges are given the same changes.", "As the Fermi level rises through the gap, the defect's charge goes from +1 to 0. (+1/0) lies 5.35 eV above the valence-band top and 0.36 eV below the conduction-band bottom. No negative state was found to be stable in the gap (but no starting structure put a second electron into the first one's distortion).", "Counting from the valence-band top, the study from r²SCAN's energies, in HSE06's gap of 5.71 eV on r²SCAN's structure, has (+1/0) at 5.18 eV. That study's energy at a charge of 0 isn't plain r²SCAN's, whose self-interaction tends to spread a carrier. The trapped electron's energy is taken from its orbital, as calculated in the same structure without that carrier.", "At a charge of +1, it has 4 Zr at 2.43 to 2.61 Å and 6 O at 2.64 to 2.69 Å, where O had 4 Zr at 2.07 to 2.40 Å and 6 O at 2.61 Å. At a charge of 0, with one unpaired electron and 66% of the atoms' spin on one Zr, it has 4 Zr at 2.42 to 2.64 Å and 6 O at 2.64 to 2.72 Å, where O had 4 Zr at 2.07 to 2.40 Å and 6 O at 2.61 Å.", "The defect's own relaxation in HSE06 gained 0.01 eV at +1 and 0.01 eV at 0. With self-interaction taken out, the study in r²SCAN traps an electron 0.52 eV from the conduction-band bottom, at a charge of 0. Methods can differ by half an eV or more on such a carrier, even on one structure.", "At a charge of 0 the defect can capture a hole from the valence-band top, which frees 5.35 eV. The atoms then move, by 3.7 amu^½ Å in mass-weighted distance, and give 1.05 eV to phonons, so the emission peaks at 4.31 eV. Of that relaxation, 0.30 eV is the correction for the cell's size, mostly for the ions' polarisation beyond it. The motion and its forces are only those within the cell. By the forces that set off that motion, the phonons' mean energy is 62 meV, and so the Huang–Rhys factor is 17. That makes the band 0.60 eV wide at half its height in the cold, and 0.66 eV at 300 K. The two states' parabolas cross 4.4 eV up, which is the classical barrier to capture without light. Any error in HSE06's gap passes into these energies. Stiff modes rule the phonons' mean energy, so the Huang–Rhys factor is a lower bound. In our one test, HSE06 put the emission of C in GaN 0.6 eV too low.", "HSE06 often makes so wide a gap too narrow, by a few tenths of an eV or, in the widest, by over 2 eV, so levels may lie further from one edge or both than is given, and one just inside the true gap may be missed.", "The remaining notes are on the crystal's structure and ground state.", "The crystal lies 27 meV per atom above another structure of this formula, a measured one (COD 2300296) in space group P2_1/c."]}, "run_times": {"this_property": ["Our DFT code, r²SCAN single point (6 atoms, 150 k-points): 6 s on 4 vCPUs (Intel Xeon).", "Our DFT code, HSE06 single point with band energies (6 atoms, 72 k-points, bands at 4 k-points): 11 s on 16 vCPUs (AMD EPYC).", "Our DFT code, r²SCAN single point with band energies (6 atoms, 256 k-points, bands at 4 k-points): 9 s on 4 vCPUs (Intel Xeon).", "Our DFT code, r²SCAN DFPT Γ-point phonons, permittivity and Born charges with their ground state (6 atoms, 150 k-points, further k-points of its own for the field's response): 19 s on 4 vCPUs (AMD EPYC).", "pydefect, finite-size charge corrections, 18 runs: 2 to 3 s each on 4 vCPUs, summing to 41 s.", "Its runs, timed or not, include those on the perfect crystal, and the semilocal search for the defect's structures."]}}